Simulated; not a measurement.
{"formula": "Ca6MgAg5", "space_group": "P2/m", "property": "relaxed structure and formation energy", "method": {"name": "r²SCAN", "program": "dft", "known_error": "On alloys and other crystals with few anions or none in our tests, it missed measured formation enthalpies by 0.05 eV per atom and volumes by 1.5% on average. Its competing phases and elements may have used any of our builds. Put on one zero, their energies agreed within 0.13 meV per atom in nine of ten, but about one magnetic run in fifty ended in another state."}, "notes": ["A learned potential took the relaxation's first steps, and DFT finished it. No distortion of lower symmetry was looked for, except any that an order of spins or orbitals brings, so the crystal may be unstable against one.", "The hull is built from a list of measured and predicted phases of these elements, in the same method. Most of those were relaxed by a learned potential and then loosely by DFT, which in a few left the potential's cell as it was.", "In our tests the cohesive energies of 22 transition metals missed by 0.4 eV per atom on average, and a compound carries its elements' errors in proportion.", "The states at the Fermi level are averaged over about 0.1 eV.", "A label such as Ca1 counts that element's sites, in the structure's order.", "The formation energy is relative to fcc Ca, hcp Mg and fcc Ag.", "Our list of phases has no other structure of this formula, so none was compared."], "structure": {"cell": {"a": 5.24, "b": 7.503, "c": 8.301, "beta": 107.63}, "sites": [["Ca", "2i", 0, 0.2638, 0], ["Ca", "4o", 0.327, 0.2526, 0.6569], ["Mg", "1d", 0.5, 0, 0], ["Ag", "1e", 0.5, 0.5, 0], ["Ag", "2m", 0.1556, 0, 0.3065], ["Ag", "2n", 0.1697, 0.5, 0.3341]], "relaxed_in": "r²SCAN", "before_relaxation": {"source": "a calculated one from the Alexandria database", "space_group": "P2/m", "cell": {"a": 5.256, "b": 7.569, "c": 8.362, "beta": 107.73}, "sites": [["Ca", "2i", 0, 0.2631, 0], ["Ca", "4o", 0.3283, 0.2526, 0.6581], ["Mg", "1d", 0.5, 0, 0], ["Ag", "1e", 0.5, 0.5, 0], ["Ag", "2m", 0.1561, 0, 0.3096], ["Ag", "2n", 0.1684, 0.5, 0.3342]]}}, "values": {"formation_energy_eV_per_atom": -0.228, "energy_above_hull_meV_per_atom": 52, "cohesive_energy_eV_per_atom": 2.61, "band_gap_eV": 0.0, "states_at_fermi_level_per_eV_per_atom": 0.87, "unenhanced_sommerfeld_coefficient_mJ_per_K2_per_mol_of_atoms": 2.04, "density_g_per_cm3": 4.29, "volume_Å3_per_atom": 25.92, "magnetic_order": "none", "dimensions_of_bonding": 3, "is_polar": false, "nearest_neighbours_Å": {"Ca–Ag": 3.13, "Ca–Mg": 3.28}, "neighbours": {"Ca1": "6 Ag (2 at 3.13, 2 at 3.16 and 2 at 3.18 Å), 2 Mg at 3.28 Å and 5 Ca (1 at 3.54, 2 at 3.74 and 2 at 3.80 Å)", "Ca2": "7 Ag at 3.16 to 3.36 Å, 1 Mg at 3.31 Å and 6 Ca at 3.60 to 3.80 Å", "Mg": "8 Ca (4 at 3.28 and 4 at 3.31 Å) and 6 Ag (2 at 3.54, 2 at 3.60 and 2 at 3.75 Å)", "Ag1": "8 Ca (4 at 3.16 and 4 at 3.29 Å), 4 Ag (2 at 3.69 and 2 at 3.76 Å) and 2 Mg at 3.75 Å", "Ag2": "8 Ca (2 at 3.13, 4 at 3.25 and 2 at 3.36 Å), 2 Mg at 3.54 and 3.60 Å and 2 Ag at 3.76 Å", "Ag3": "8 Ca at 3.16 to 3.22 Å and 6 Ag at 3.69 to 3.76 Å"}, "lowest_mixture_of_other_formulas": [{"formula": "CaAg", "space_group": "Cmcm", "share_of_atoms": 0.417, "formation_energy_eV_per_atom": -0.306, "structure_is_from": "the Materials Project"}, {"formula": "Ca5Ag3", "space_group": "I4/mcm", "share_of_atoms": 0.333, "formation_energy_eV_per_atom": -0.257, "structure_is_from": "the Materials Project"}, {"formula": "CaMgAg", "space_group": "Pnma", "share_of_atoms": 0.25, "formation_energy_eV_per_atom": -0.267, "structure_is_from": "OQMD"}], "energy_above_that_mixture_meV_per_atom": 52}, "notes_on_the_results": {"notes": ["No lower state came from starting with parallel spins."]}, "run_times": {"relaxation_and_ground_state": ["The learned potential PET-MAD, first guess at the structure, which DFT may not use (12 atoms): 17 s on 4 vCPUs (AMD EPYC).", "r²SCAN single point, 2 runs (12 atoms): 21 s (120 k-points, light settings) and 33 s (36 k-points, spin-polarised) on 4 vCPUs (AMD EPYC).", "r²SCAN single point, 2 runs (12 atoms, 120 k-points, spin-polarised, light settings): 12 to 15 s each on 16 vCPUs (AMD EPYC).", "r²SCAN relaxation, 2 runs (12 atoms): 18 s (144 k-points, 6 steps) and 38 s (300 k-points, 7 steps) on 16 vCPUs (AMD EPYC).", "r²SCAN single point with band energies (12 atoms, 144 k-points, bands at 220 k-points): 19 s on 16 vCPUs (AMD EPYC).", "Together these used 32 vCPU-minutes."]}}